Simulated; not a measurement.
{"material": "amorphous SiO₂/largely crystalline HfO₂ with an oxide layer of Sr, at 10.9×10¹⁴ cations/cm²", "family": "thinner and thicker dipole layers between amorphous silica and largely crystalline hafnia", "design": {"dopant": "Sr", "codopant": null, "share": 50, "cations": 12}, "added_cations_1e14_per_cm2": {"Sr": 10.88}, "method": "Learned potentials made this structure. NEP89 quenched the two films, and PET-MAD relaxed them, and then, with every mass set to 25 u, melted the middle of the stack at 5000 K, held it at 3200 K for 4.5 ps, cooled it to 1400 K in 9 ps and then to 100 K, and relaxed it. r²SCAN at 500 eV (PAW, Γ point, dipole correction) then relaxed it for up to 12 steps, towards 0.12 eV/Å. Atoms tagged 0 stayed where the potentials put them, and those tagged 2 moved as one body. The undoped stacks' and crystalline oxides' values were calculated beforehand in the DFT code, with the same PAW files. A threshold shift is the vacuum step of a blank, which is the same stack with a layer of HfO₂, less this stack's. The blank's layer has as many cations as this one. What HSE06 adds to the blank is taken from a blank with eight. No cell was tested for whether bonds still join the silica to the hafnia.", "check_against_measurements": "At this dose the method failed its check. With La, Al and Y, mean shifts from the blank were 0.37 V off, where predicting no shift gives 0.29, though the three came out in the measured order. From the stack with no layer, which wasn't the check's zero, they were 0.20 V off. The measured values were interpolated or scaled from other doses, and the other elements and quantities are unchecked at this one. Measured with Sr alone, in other stacks: the most negative of five caps of unknown dose (Kirsch et al., Applied Physics Letters, 2008), whose shifts were 0.25 to 0.6 V in size (Sivasubramani et al., VLSI Symposium 2007).", "limits": "There is no silicon channel, gate metal or fixed charge, and the layer was put at the interface by hand. The potentials have no explicit long-range electrostatics. PET-MAD's energies favour large dipoles more than r²SCAN's do, so it probably exaggerates differences between layers. The slab's free faces can set its gap. The melt's height is fixed by an assumed volume for each oxide, which the added thickness mostly repeats.", "note": "This is one small glass. Its step scatters from glass to glass by 0.6 to 1.2 V, depending on the layer, so only the mean of many is a prediction. A state's shares are as the DFT code divides it among the atoms, and another division would give other shares.", "zero_of_the_shifts": "The blank only adds HfO₂ to HfO₂, which should shift nothing, yet its vacuum step lies 0.41 ± 0.05 V from that of the stack with no layer, for an unknown cause. So the zero of these shifts is unsure by about that much, and those from the blank were mostly more negative than the measured ones.", "threshold_shift_of_all_cells_V": {"mean": -1.608, "standard_error": 0.092, "cells": 128, "mean_from_the_stack_with_no_layer": -1.198}, "r2SCAN": {"vacuum_step_hafnia_less_silica_eV": 0.173, "slab_gap_eV": 3.297, "highest_filled_state_shares": {"O": 0.94, "Si": 0.0, "Hf": 0.05, "Sr": 0.01}, "lowest_empty_state_shares": {"O": 0.65, "Si": 0.13, "Hf": 0.05, "Sr": 0.17}, "threshold_shift_V": -2.302, "largest_force_left_eV_per_angstrom": 0.09, "dopants": {"Sr": {"effective_coordination_number": 5.33, "oxygen_bond_angstrom": 2.508, "share_of_its_oxygens_on_Si": 0.5, "share_of_its_oxygens_on_Hf": 0.6}}, "Si_O_Si_bridges": 41, "oxygens_on_one_Si": 14, "O_O_bonds": 0}, "structure_from_the_learned_potentials": {"cell_angstrom": [10.5, 10.5, 31.0], "elements": "O Si O O O O O O O O O O O Si Si Si O O Si Si O O O O Si Si O Si Si O Si O Si O O O O Si O Si Si O O O Si O O O O O Si O O O O O O O Si O Si O Si O O Si Si Si Si O O O O Hf O O O Hf O O O Hf O O Hf O O Hf Hf O O Hf O O O O Hf O O O O Hf Hf O Hf O Hf Hf O Hf O O O Hf O O Hf O O Hf O O O Hf Hf O Hf O O O O Hf Hf O O Hf O O O O O Hf O O Sr O Sr O Sr Sr O Sr O O Sr O Sr Sr O Sr O Sr Sr Sr O O O O", "tags": "100110001110111100110010000011100110110001111101011010011110000111001100121121222111221122211111122121222221211212221121221121112212211221112221111111111111111111111111", "positions_angstrom": [[1.572, 8.067, 14.319], [8.002, 7.991, 6.347], [7.133, 3.147, 7.718], [7.748, 6.859, 9.976], [0.311, 3.534, 10.571], [8.863, 3.274, 5.811], [6.727, 7.056, 5.961], [1.797, 2.548, 8.797], [9.821, 9.191, 13.616], [0.408, 4.884, 12.717], [2.443, 5.486, 11.148], [3.029, 1.208, 6.883], [2.419, 3.128, 12.078], [0.956, 9.227, 13.413], [1.382, 4.301, 11.611], [9.024, 9.044, 15.097], [7.755, 9.486, 5.686], [6.931, 1.698, 5.462], [3.862, 2.988, 12.779], [0.425, 9.758, 10.377], [6.109, 5.636, 8.094], [7.339, 0.576, 7.822], [0.116, 0.866, 10.333], [2.779, 5.827, 8.699], [5.842, 5.8, 6.506], [6.678, 1.872, 8.589], [9.803, 2.257, 8.266], [6.895, 0.259, 6.263], [3.227, 9.318, 9.689], [9.609, 10.193, 16.054], [8.646, 4.242, 16.569], [10.271, 7.116, 8.478], [10.006, 3.238, 6.948], [9.252, 7.538, 15.652], [7.461, 5.247, 17.188], [5.298, 10.439, 6.265], [4.881, 2.205, 11.798], [6.383, 1.568, 11.655], [10.113, 4.796, 7.394], [2.876, 5.554, 7.099], [8.895, 7.682, 9.137], [6.996, 1.703, 10.157], [7.18, 4.366, 10.334], [3.706, 10.083, 11.048], [4.736, 9.648, 12.226], [1.012, 9.2, 11.777], [8.03, 8.326, 7.932], [3.557, 2.084, 14.139], [1.516, 6.285, 6.514], [3.154, 0.213, 15.98], [3.066, 0.536, 14.437], [4.183, 9.732, 8.431], [6.15, 10.422, 11.883], [0.881, 2.665, 6.299], [4.234, 6.1, 6.376], [9.519, 8.873, 10.139], [3.372, 7.797, 10.134], [1.655, 9.58, 9.322], [3.448, 6.206, 10.098], [3.01, 3.944, 6.906], [10.464, 6.344, 7.055], [6.355, 4.455, 5.691], [4.367, 0.51, 7.469], [9.97, 5.12, 17.064], [5.137, 8.1, 12.425], [6.527, 5.61, 9.681], [2.219, 2.569, 7.217], [7.271, 3.165, 6.106], [0.366, 2.272, 9.522], [5.031, 5.889, 10.417], [9.401, 7.14, 6.049], [5.075, 1.674, 8.371], [7.391, 1.933, 21.9], [9.147, 10.095, 25.111], [3.858, 9.958, 21.447], [5.057, 6.628, 15.25], [5.646, 8.631, 23.717], [9.07, 5.934, 21.485], [2.146, 0.854, 23.531], [2.147, 3.379, 23.719], [7.397, 0.888, 25.486], [5.278, 6.262, 13.394], [0.284, 7.33, 21.808], [2.1, 9.703, 19.517], [7.396, 7.513, 24.007], [3.895, 6.139, 25.478], [5.683, 9.754, 19.695], [5.795, 5.955, 21.453], [2.147, 10.096, 25.112], [3.898, 8.947, 25.538], [9.145, 0.848, 23.528], [3.863, 8.457, 19.997], [5.626, 7.23, 19.899], [9.194, 1.688, 19.75], [0.485, 1.985, 21.861], [7.364, 7.35, 21.87], [5.711, 0.65, 21.395], [3.897, 0.889, 25.482], [2.147, 8.629, 23.72], [4.201, 3.438, 17.85], [5.647, 6.105, 23.525], [1.93, 5.926, 21.416], [3.896, 2.264, 24.011], [9.146, 3.374, 23.722], [5.647, 4.848, 25.107], [7.394, 3.698, 25.537], [3.895, 7.515, 24.009], [4.01, 3.165, 19.855], [7.396, 8.947, 25.534], [0.5, 8.577, 20.074], [3.93, 2.079, 21.851], [0.398, 3.696, 25.537], [7.495, 4.787, 21.577], [5.648, 10.097, 25.111], [9.148, 8.626, 23.719], [0.394, 6.137, 25.487], [9.182, 0.632, 21.395], [3.889, 6.97, 21.824], [9.15, 6.098, 23.526], [2.164, 0.717, 21.328], [2.141, 6.103, 23.528], [3.897, 3.698, 25.537], [2.139, 7.213, 19.932], [8.884, 6.954, 17.66], [0.396, 7.509, 24.012], [3.972, 8.386, 17.941], [7.293, 8.524, 20.09], [7.386, 9.964, 21.558], [0.397, 8.945, 25.538], [7.396, 6.14, 25.478], [4.19, 10.114, 13.678], [2.146, 4.847, 25.11], [7.395, 2.261, 24.012], [8.634, 6.727, 19.685], [2.606, 4.456, 20.379], [0.397, 2.261, 24.011], [5.646, 3.381, 23.716], [9.13, 9.484, 19.861], [5.363, 4.651, 20.051], [0.488, 10.013, 21.526], [5.649, 0.855, 23.53], [9.147, 4.846, 25.111], [0.394, 0.886, 25.482], [8.688, 4.058, 14.95], [4.278, 0.612, 18.074], [2.487, 1.772, 19.607], [8.465, 4.272, 12.334], [5.604, 1.826, 19.759], [5.133, 6.028, 17.806], [7.44, 3.323, 19.708], [7.373, 2.115, 12.769], [8.209, 0.389, 17.955], [0.064, 7.908, 18.151], [8.498, 2.78, 17.235], [7.742, 8.424, 12.248], [4.522, 4.337, 13.37], [1.761, 8.913, 16.846], [0.555, 3.185, 19.474], [7.422, 8.33, 17.875], [5.293, 3.075, 15.841], [1.596, 0.193, 13.823], [5.578, 9.038, 15.925], [0.318, 5.901, 14.815], [8.213, 1.493, 14.941], [6.202, 0.962, 16.399], [7.137, 6.2, 13.048], [0.14, 4.866, 21.069], [7.533, 9.334, 14.567]]}, "structure_after_r2SCAN": {"cell_angstrom": [10.5, 10.5, 31.0], "elements": "O Si O O O O O O O O O O O Si Si Si O O Si Si O O O O Si Si O Si Si O Si O Si O O O O Si O Si Si O O O Si O O O O O Si O O O O O O O Si O Si O Si O O Si Si Si Si O O O O Hf O O O Hf O O O Hf O O Hf O O Hf Hf O O Hf O O O O Hf O O O O Hf Hf O Hf O Hf Hf O Hf O O O Hf O O Hf O O Hf O O O Hf Hf O Hf O O O O Hf Hf O O Hf O O O O O Hf O O Sr O Sr O Sr Sr O Sr O O Sr O Sr Sr O Sr O Sr Sr Sr O O O O", "tags": "100110001110111100110010000011100110110001111101011010011110000111001100121121222111221122211111122121222221211212221121221121112212211221112221111111111111111111111111", "positions_angstrom": [[1.49, 8.284, 14.312], [8.002, 7.991, 6.347], [7.133, 3.147, 7.718], [7.752, 6.858, 9.965], [0.317, 3.602, 10.547], [8.863, 3.274, 5.811], [6.727, 7.056, 5.961], [1.797, 2.548, 8.797], [9.779, 9.487, 13.558], [0.361, 5.01, 12.691], [2.392, 5.598, 11.14], [3.029, 1.208, 6.883], [2.408, 3.265, 12.074], [0.913, 9.434, 13.376], [1.347, 4.405, 11.609], [8.955, 9.353, 15.03], [7.755, 9.486, 5.686], [6.931, 1.698, 5.462], [3.869, 3.169, 12.755], [0.405, 9.815, 10.356], [6.109, 5.636, 8.094], [7.339, 0.576, 7.822], [0.087, 0.92, 10.347], [2.779, 5.827, 8.699], [5.842, 5.8, 6.506], [6.678, 1.872, 8.589], [9.803, 2.257, 8.266], [6.895, 0.259, 6.263], [3.186, 9.384, 9.68], [9.485, 10.528, 15.986], [8.468, 4.6, 16.5], [10.271, 7.116, 8.478], [10.006, 3.238, 6.948], [9.195, 7.85, 15.585], [7.301, 5.641, 17.059], [5.298, 10.439, 6.265], [4.868, 2.395, 11.741], [6.361, 1.738, 11.629], [10.113, 4.796, 7.394], [2.876, 5.554, 7.099], [8.895, 7.682, 9.137], [7.015, 1.759, 10.141], [7.084, 4.394, 10.366], [3.661, 10.198, 11.004], [4.696, 9.817, 12.196], [0.992, 9.257, 11.746], [8.03, 8.326, 7.932], [3.579, 2.27, 14.111], [1.516, 6.285, 6.514], [3.039, 0.414, 15.915], [3.031, 0.736, 14.375], [4.183, 9.732, 8.431], [6.101, 10.603, 11.868], [0.881, 2.665, 6.299], [4.234, 6.1, 6.376], [9.512, 8.907, 10.102], [3.292, 7.864, 10.116], [1.624, 9.665, 9.28], [3.413, 6.28, 10.092], [3.01, 3.944, 6.906], [10.464, 6.344, 7.055], [6.355, 4.455, 5.691], [4.367, 0.51, 7.469], [9.809, 5.409, 17.056], [5.104, 8.273, 12.351], [6.49, 5.653, 9.689], [2.219, 2.569, 7.217], [7.271, 3.165, 6.106], [0.361, 2.315, 9.533], [5.004, 6.008, 10.395], [9.401, 7.14, 6.049], [5.075, 1.674, 8.371], [7.247, 2.345, 21.795], [9.004, 10.521, 25.024], [3.715, 10.361, 21.365], [5.022, 6.881, 15.172], [5.503, 9.057, 23.63], [8.927, 6.35, 21.41], [2.004, 1.28, 23.444], [2.004, 3.805, 23.632], [7.254, 1.314, 25.399], [5.261, 6.469, 13.346], [0.143, 7.746, 21.72], [1.984, 10.074, 19.408], [7.253, 7.938, 23.92], [3.752, 6.565, 25.391], [5.533, 10.133, 19.62], [5.664, 6.353, 21.383], [2.004, 10.522, 25.025], [3.755, 9.373, 25.451], [9.002, 1.274, 23.441], [3.734, 8.825, 19.95], [5.508, 7.608, 19.819], [9.059, 2.083, 19.652], [0.348, 2.405, 21.754], [7.226, 7.763, 21.787], [5.573, 1.056, 21.313], [3.754, 1.315, 25.395], [2.004, 9.055, 23.633], [4.048, 3.827, 17.762], [5.504, 6.531, 23.438], [1.784, 6.328, 21.334], [3.754, 2.69, 23.924], [9.004, 3.8, 23.635], [5.504, 5.274, 25.02], [7.251, 4.124, 25.45], [3.752, 7.941, 23.922], [3.867, 3.548, 19.78], [7.253, 9.372, 25.447], [0.377, 8.981, 20.001], [3.791, 2.493, 21.751], [0.255, 4.122, 25.45], [7.36, 5.202, 21.512], [5.505, 10.523, 25.024], [9.005, 9.052, 23.632], [0.251, 6.563, 25.4], [9.048, 1.036, 21.311], [3.748, 7.396, 21.719], [9.007, 6.524, 23.439], [2.025, 1.129, 21.261], [1.998, 6.529, 23.441], [3.754, 4.124, 25.45], [1.995, 7.594, 19.837], [8.745, 7.316, 17.601], [0.253, 7.935, 23.925], [3.867, 8.675, 17.876], [7.153, 8.919, 20.017], [7.246, 10.37, 21.471], [0.254, 9.371, 25.452], [7.253, 6.566, 25.391], [4.149, 10.286, 13.64], [2.003, 5.273, 25.023], [7.252, 2.687, 23.925], [8.446, 7.102, 19.596], [2.476, 4.848, 20.32], [0.254, 2.686, 23.924], [5.504, 3.807, 23.63], [9.0, 9.877, 19.795], [5.212, 5.032, 19.998], [0.364, 10.422, 21.441], [5.506, 1.281, 23.443], [9.004, 5.272, 25.024], [0.252, 1.312, 25.396], [8.614, 4.402, 14.884], [4.096, 0.959, 18.014], [2.349, 2.156, 19.516], [8.423, 4.479, 12.336], [5.46, 2.208, 19.653], [4.988, 6.365, 17.774], [7.296, 3.71, 19.668], [7.358, 2.31, 12.716], [8.053, 0.753, 17.903], [-0.089, 8.263, 18.103], [8.171, 3.142, 17.12], [7.71, 8.644, 12.225], [4.522, 4.532, 13.322], [1.698, 9.11, 16.827], [0.427, 3.586, 19.413], [7.313, 8.719, 17.771], [5.29, 3.415, 15.865], [1.589, 0.41, 13.681], [5.524, 9.325, 15.921], [0.191, 6.11, 14.793], [8.08, 1.768, 14.911], [6.065, 1.232, 16.326], [7.12, 6.43, 12.994], [-0.007, 5.303, 20.942], [7.463, 9.606, 14.477]]}, "run_times": ["melt and quench of 2 cells with the learned potential PET-MAD, 64 runs (168 atoms): 3,206 to 5,577 s each on 4 vCPUs (AMD EPYC, Intel Xeon).", "r²SCAN relaxation, 128 runs (168 atoms): 98 to 1,326 s each on 16 vCPUs (AMD EPYC, Intel Xeon).", "HSE06 single point, 4 runs (168 atoms): 426 to 1,154 s each on 16 vCPUs (AMD EPYC, Intel Xeon)."]}